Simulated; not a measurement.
{"formula": "NH4FeBr3", "space_group": "P1", "property": "surface energy and band edges", "of": {"face": "(1 1 1)", "terminations": ["Br, with H at 0.68 Å beneath it as cut", "Br, with Fe at 0.43 Å, Br at 0.86 Å, Br at 1.00 Å and H at 1.53 Å beneath it as cut"]}, "method": {"name": "r²SCAN+U+rVV10 (U = 2.5 eV on Fe) on a slab", "program": "dft"}, "notes": ["The cut parts a slightly buckled plane of atoms, and a face that ends in the whole plane can have very different values.", "The slab's two sides differ, so its energy and stress are their means, and any pair of numbers is in the order of the terminations.", "With a U, the d or f electrons at a face may have several states, and no other was sought.", "The slab is bare and stoichiometric. A learned potential (PET-OMat) chose its cut.", "The remaining notes are on the crystal's structure and ground state.", "In our tests on five chlorides and bromides, the gap in r²SCAN with a U was up to 1.5 eV too narrow.", "r²SCAN+U+rVV10 can choose the wrong magnetic order, or give one to a crystal that really has none.", "With a U, an order of the d orbitals can distort a crystal far more than it really does."], "caution": "Some of these results are doubtful; see the notes after them.", "structure": {"cell": {"a": 6.373, "b": 7.269, "c": 7.359, "alpha": 60.9, "beta": 85.46, "gamma": 83.7}, "sites": [["N", "1a", 0, 0, 0], ["N", "1a", 0.4675, 0.6527, 0.7014], ["H", "1a", 0.0056, 0.1304, 0.8542], ["H", "1a", 0.1313, 0.9839, 0.0795], ["H", "1a", 0.3206, 0.6157, 0.7711], ["H", "1a", 0.4704, 0.6623, 0.5568], ["H", "1a", 0.4975, 0.796, 0.6871], ["H", "1a", 0.5767, 0.5361, 0.7935], ["H", "1a", 0.868, 0.0213, 0.0796], ["H", "1a", 0.9936, 0.8648, 0.9881], ["Fe", "1a", 0.2465, 0.326, 0.3556], ["Fe", "1a", 0.7477, 0.3227, 0.3572], ["Br", "1a", 0.0045, 0.5195, 0.0212], ["Br", "1a", 0.0393, 0.0006, 0.4798], ["Br", "1a", 0.4572, 0.6535, 0.226], ["Br", "1a", 0.4917, 0.1315, 0.684], ["Br", "1a", 0.5459, 0.185, 0.1629], ["Br", "1a", 0.9493, 0.4705, 0.5417]], "relaxed_in": "r²SCAN+U+rVV10 (U = 2.5 eV on Fe)", "starting_structure": "a calculated one from the Materials Project", "slab": {"atoms": 180, "thickness_A": 23.6, "surface_cell": {"a": 9.13, "b": 14.19, "gamma": 75.5}}}, "values": {"mean_surface_energy_J_per_m2": null, "ionisation_energy_eV": null, "electron_affinity_eV": null}, "ground_state": {"method": "r²SCAN+U+rVV10", "program": "dft", "energy_above_hull_meV_per_atom": 5, "magnetic_order": "antiferromagnetic"}, "notes_on_the_results": {"notes": ["Those differ slightly, which adds to the error of any difference between the runs, and can by itself fail a check.", "As cut, the slab has an electric field inside, from a polar cut or from charge that passes between its sides, and it wasn't relaxed. Another termination of this face needn't have one. Such a field tilts a slab's levels, and makes its energy depend on its thickness. Its electrons may also have filled other orbitals than the crystal's, which can itself give a field. So its figures are unreliable, and none is given as a value.", "The cut breaks 4.8 Fe–Br (2.56 to 2.70 Å) bonds per nm², besides 1.6 H–Br (2.47 Å) contacts, for the two new faces together.", "The remaining notes are on the crystal's structure and ground state.", "The crystal's relaxation began in space group P6_3 with 18 atoms in the primitive cell, and didn't keep that symmetry."], "on_the_method": {"known_error": "None applies, since it gives no value."}}, "run_times": {"this_property": ["The learned potential PET-OMat, first guess at the structure, which DFT may not use (36 atoms): 14 s on 4 vCPUs (Intel Xeon).", "The learned potential PET-OMat, screening and relaxations of candidate slabs, 9 runs: from 10 s (at most 96 atoms) to 29 min (at most 200 atoms, 8 faces) on 16 vCPUs (AMD EPYC), summing to 80 min.", "r²SCAN+U+rVV10 single point, with its SCF unconverged, 3 runs (180 atoms, spin-polarised, cell with vacuum): from 45 min (6 k-points) to 2.6 h (24 k-points) on 32 vCPUs (Intel Xeon), summing to 4.6 h.", "r²SCAN+U+rVV10 single point, 2 runs (180 atoms, 6 k-points, spin-polarised, cell with vacuum): 2.4 to 2.9 h each on 32 vCPUs.", "r²SCAN+U+rVV10 single point, 14 runs (spin-polarised): from 25 s (36 atoms, 24 k-points) to 38 min (180 atoms, 6 k-points, cell with vacuum) on 16 vCPUs, summing to 2.5 h.", "r²SCAN+U+rVV10 single point (180 atoms, 24 k-points, spin-polarised, cell with vacuum): 49 min on 32 vCPUs (Intel Xeon).", "r²SCAN+U+rVV10 single point, out of memory, 2 runs (180 atoms, 24 k-points, spin-polarised, cell with vacuum): 20 to 22 s each on 32 vCPUs.", "r²SCAN+U+rVV10 single point with band energies, 2 runs (36 atoms, bands at 1 k-point, spin-polarised): 25 s (12 k-points) and 34 s (18 k-points) on 16 vCPUs (Intel Xeon).", "HSE06 single point with band energies (36 atoms, 12 k-points, bands at 1 k-point, spin-polarised): 1.9 min on 16 vCPUs (Intel Xeon).", "Together these used 403 vCPU-hours.", "These runs were for 10 cuts of its faces together."]}}